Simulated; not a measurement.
{"material": "amorphous In₂O₃", "defect": "interstitial Li", "method": "These results are calculated by density functional theory, in the hybrid HSE06 unless a key names another functional. The film is modelled by 6 periodic cells, with no surface, which were chosen from 8 for a low energy and a wide gap. First the learned potential PET-MAD-S 1.6 quenched them from the melt at about 60 K/ps, with springs to keep hot anions from pairing. r²SCAN then aged each by keeping whichever of over 100 local disturbances lowered it, and r²SCAN+rVV10 relaxed it to zero stress. Plain r²SCAN then relaxed its atoms once more. Each site is a random hollow of a cell. The film only relaxes about the defect, and isn't melted or annealed with it, so an impurity that was there during growth may be bonded otherwise. The search can move the defect by a bond or more, and to another place at each charge. Our plane-wave PAW DFT code relaxed each charge at fixed volume and spin, first in r²SCAN (500 eV) from distorted starts and from the neighbouring charges' structures, and then in HSE06 (450 eV) from the best of those, at the k-point (¼, ¼, ¼), with Γ too for the band edges. Spin–orbit coupling and zero-point motion are left out. Charged cells have Kumagai and Oba's correction, and vertical levels that of Gake et al., both in our own code, with the film's dielectric constants from perturbation theory in r²SCAN, at Γ in one to three of its cells.", "known_error": "In our tests, mostly on vacancies, H and main-group guests in oxides and nitrides, a site's thermodynamic level in HSE06 moved by 0.05 eV in VASP at the same structures (root mean square), by 0.2 in a cell four times as large, and by 0.2 with 60% more starts, which moved a mean of six sites by 0.1. Most hardly moved, and a few by 1 eV or more. Those starts moved HSE06's vertical levels by 0.4 eV, and formation energies in both HSE06 and r²SCAN by 0.2, apart from two sites in Si₃N₄. Where we compared them, HSE06's gaps of such cells lay from about 1.5 eV under measured ones (SiO₂ and AlN) to about 1 over (Nb₂O₅), so whether a level near an edge is in a real film's gap isn't settled.", "check_against_measurements": "In HSE06, eleven vertical levels in amorphous oxides were 0.9 eV from measured absorption, photoemission and detrapping energies (root mean square), which misses our bar of 0.6, though an absorption also has the attraction that these leave out. The error in a change was 1.2 eV, against 2.1 for predicting none. HSE06's thermodynamic levels in two silicate glasses failed against redox potentials in melts: under 80% of pairs were in order, and changes were worse than predicting none. A melt compensates each charge and these cells don't, and the errors follow the defect's charge, by about 1 eV for each unit.", "definitions": "A level is the Fermi level at which two relaxed charges are equal in energy, whatever barrier lies between them. A vertical level keeps the atoms of its first charge, and has no attraction between electron and hole. Each method's edges are its own highest filled and lowest empty levels of the same cell with nothing added. They can be tail states, and they and the film's own traps can lie on the miscoordinated atoms that a fast quench leaves. U is the level at which a charge gains an electron less that at which it loses one. It is given only at sites where every carrier is on or beside the defect, and the spin on the Li changes in both steps with no bond between anions made or broken, so its mean needn't be the difference of the mean levels. A carrier counts as spread if under about half of it lies in a sphere of 15 atoms' volume. So small a cell can't hold a shallow, hydrogen-like state. A state with no unpaired electron is spin-restricted. Each method has its own state of each charge, which is the lowest that it found, except that one with a spread carrier has to be 0.7 eV lower to count, and one with a carrier trapped elsewhere 0.5 eV. Charges that weren't tried can be lower, as the film itself can trap further carriers. A bond is any contact within 0.45 Å of the covalent radii's sum that no third atom bridges at over 80°. Formation energies have the Fermi level at the method's own valence edge, and exchange atoms with bcc Li. They leave out what the glass itself gained, where undoing the defect shows a gain. If the Li held all the change, its formal valence would be the charge. An atom's spin or share is that in its Voronoi cell.", "charges_tried": ["+1", "0"], "site": "6 of 6", "place_angstrom": [5.96, 4.11, 7.85], "the_host_cells_atoms_by_number_of_bonds_in_r2scan": {"In": {"4": 2, "5": 14, "6": 26}, "O": {"3": 18, "4": 45}}, "structure_before_relaxing_made_from_the_r2scan_host": {"lattice_angstrom": [[11.259, -0.035, -0.654], [-0.027, 11.028, 0.091], [-0.638, 0.089, 11.024]], "positions_angstrom": {"In1": [0.72, 10.88, 9.2], "In2": [7.15, 8.45, 10.65], "In3": [4.49, 6.58, 10.65], "In4": [0.12, 1.04, 3.7], "In5": [6.17, 4.48, 4.5], "In6": [6.63, -0.08, 4.91], "In7": [7.61, 6.42, 7.94], "In8": [10.41, 7.83, 2.29], "In9": [1.18, 4.99, 9.66], "In10": [8.27, 10.17, 2.39], "In11": [10.81, 8.02, 9.07], "In12": [3.63, 9.6, 10.62], "In13": [7.71, 7.74, 4.87], "In14": [8.23, 2.53, 2.06], "In15": [1.79, 7.67, 4.61], "In16": [1.99, 6.27, 1.59], "In17": [2.97, 4.67, 5.1], "In18": [6.49, 0.82, 10.46], "In19": [0.87, 2.53, 6.79], "In20": [9.32, 2.75, 8.66], "In21": [5.06, 8.12, 2.64], "In22": [4.71, 7.29, 5.83], "In23": [-0.7, 5.95, 6.53], "In24": [1.87, 10.05, 2.02], "In25": [1.62, 2.41, 0.79], "In26": [3.01, 10.61, 6.04], "In27": [4.08, 4.63, 8.11], "In28": [4.63, 3.55, 1.15], "In29": [5.5, 9.62, 8.06], "In30": [9.04, 2.07, 5.19], "In31": [2.17, 7.76, 7.84], "In32": [10.31, 10.77, -0.1], "In33": [6.56, 4.09, 10.12], "In34": [7.63, 5.96, 1.83], "In35": [10.71, 9.65, 5.24], "In36": [3.25, 1.99, 3.69], "In37": [8.71, 10.1, 7.73], "In38": [10.16, 5.12, -0.29], "In39": [6.27, 1.98, 7.12], "In40": [0.11, 4.35, 3.65], "In41": [3.28, 1.84, 8.97], "In42": [5.28, 0.47, 1.94], "O43": [10.8, 5.76, 1.65], "O44": [1.98, 3.65, 8.28], "O45": [2.46, 2.71, 5.44], "O46": [6.4, 7.57, 1.16], "O47": [0.03, 9.66, 11.04], "O48": [4.36, 3.42, 9.99], "O49": [8.71, 8.06, 8.79], "O50": [2.01, 0.73, 7.52], "O51": [0.33, 6.61, 8.25], "O52": [1.97, 5.71, 3.6], "O53": [1.72, 1.25, 10.27], "O54": [8.78, 3.69, 0.42], "O55": [10.75, 9.52, 7.48], "O56": [9.86, 0.67, 8.89], "O57": [3.73, 7.26, 1.06], "O58": [8.85, 0.79, 0.81], "O59": [7.88, 0.71, 6.55], "O60": [6.47, 7.98, 6.83], "O61": [3.58, 1.78, 1.6], "O62": [7.17, 2.28, 9.05], "O63": [5.83, 5.66, 8.89], "O64": [2.01, 9.12, 9.42], "O65": [6.0, 6.63, 4.13], "O66": [10.35, 10.03, 3.13], "O67": [0.6, 0.63, 1.64], "O68": [1.29, 2.82, 2.88], "O69": [7.2, 10.22, 9.25], "O70": [0.07, 6.41, 10.91], "O71": [4.99, 0.82, 3.92], "O72": [8.54, 7.45, 2.99], "O73": [7.96, 0.91, 3.56], "O74": [4.39, 3.87, 3.46], "O75": [1.46, 9.16, 6.14], "O76": [-1.11, 3.02, 7.43], "O77": [10.92, 0.86, 5.14], "O78": [4.58, 0.19, 9.49], "O79": [11.7, 4.45, 5.03], "O80": [3.84, 8.84, 7.1], "O81": [8.66, 9.43, 5.66], "O82": [3.89, 9.91, 1.58], "O83": [-0.4, 3.61, 10.58], "O84": [6.63, 9.36, 3.66], "O85": [3.76, 8.4, 4.26], "O86": [5.19, 0.07, 6.49], "O87": [10.0, 2.68, 3.29], "O88": [10.95, 7.44, 4.43], "O89": [6.58, 10.27, 0.96], "O90": [7.65, 4.31, 3.07], "O91": [8.5, 6.41, -0.04], "O92": [9.36, 9.09, 0.81], "O93": [2.63, 6.5, 6.2], "O94": [7.21, 3.11, 5.65], "O95": [1.22, 8.18, 2.58], "O96": [2.67, 4.4, 0.62], "O97": [8.54, 6.17, 6.06], "O98": [4.43, 2.69, 7.41], "O99": [2.13, 0.1, 3.97], "O100": [5.13, 8.39, 9.74], "O101": [6.36, 2.08, 1.05], "O102": [3.0, 6.17, 9.16], "O103": [8.54, 4.75, 8.85], "O104": [4.83, 5.14, 6.11], "O105": [6.05, 4.98, 0.72], "Li106": [5.96, 4.11, 7.85]}}, "gap_in_hse06_ev": 1.91, "gap_in_r2scan_ev": 0.88, "levels": [{"charges": "+1/0", "above_valence_edge_in_hse06_ev": null, "below_conduction_edge_in_hse06_ev": null, "notes_on_hse06": ["Here there is no value, as a carrier is spread over the cell at charge 0."]}], "states_in_hse06": [{"charge": "+1", "unpaired_electrons": 0, "lowest_of_the_charges_tried_at_fermi_levels": "throughout the gap", "formation_energy_in_r2scan_ev": -4.02, "correction_included_in_hse06_ev": 0.17, "bonds_of_the_added_Li": "O at 1.90, O at 1.91, O at 2.00, O at 2.06 Å", "unpaired_electrons_tried_in_either_method": [0], "starts": {"HSE06": 1, "r²SCAN": 6}, "largest_force_ev_per_angstrom": 0.023, "relaxed_positions_of_atoms_that_moved_over_0.15_angstrom": {"In7": [7.61, 6.54, 8.08], "In23": [-0.61, 6.13, 6.5], "O72": [8.63, 7.19, 3.05], "O79": [11.53, 4.46, 5.03], "O94": [7.29, 3.22, 5.77], "Li106": [8.55, 4.31, 6.71]}}, {"charge": "0", "unpaired_electrons": 1, "carriers": "some spread over the cell", "bonds_of_the_added_Li": "O at 1.90, O at 1.90, O at 2.00, O at 2.05 Å", "atoms_with_most_spin": [{"atom": "In26", "spin": 0.03, "from_the_added_atom_angstrom": 7.3, "bonds": "O at 2.09, O at 2.18, O at 2.25, O at 2.25, O at 2.26 Å"}], "unpaired_electrons_tried_in_either_method": [1], "starts": {"HSE06": 2, "r²SCAN": 15}, "largest_force_ev_per_angstrom": 0.02, "relaxed_positions_of_atoms_that_moved_over_0.15_angstrom": {"In7": [7.61, 6.54, 8.08], "In23": [-0.61, 6.12, 6.5], "O72": [8.63, 7.19, 3.05], "O94": [7.29, 3.23, 5.77], "Li106": [8.55, 4.31, 6.71]}}]}